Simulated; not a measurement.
{"subject": "Diffusion of one Mn adatom on monolayer WS₂ under 3% of biaxial tension", "series": ["Adatoms on monolayer WS₂ under 3% of biaxial tension, in which the adatom changes", "Mn adatoms on monolayer WS₂, under strain, in which the biaxial strain changes"], "substrate": "The cell has W₁₆S₃₂ and one adatom, in 13.06 × 13.06 Å at 60°, and is 18.6 Å high. The sheet is free-standing, with no atom held, and its unstrained r²SCAN+rVV10 lattice constant is 3.170 Å. The clean slab was relaxed in each semilocal method, also from one random shake, which found nothing lower by over 0.02 eV.", "method": {"r²SCAN+rVV10": "Plane-wave PAW in the DFT code, with a cutoff of 510 eV (the middle of a smooth one), 2 × 2 k-points centred on Γ, Gaussian smearing of 0.01 eV extrapolated to zero, and a dipole correction. Spin is collinear, with a free moment. Each site and saddle is converged to 0.03 eV/Å on DFT's own forces, and each saddle's DFT curvature along its path is negative or nearly zero, unless a doubt says otherwise. Forces had an SCF tolerance of 1e-6 eV an atom, which is looser than the default. Each energy had the default, and the program's search for lower electronic states.", "rev-vdW-DF2": "Converged in the same way at its own lattice constant (+0.1%), with a cutoff of 420 eV. Its points began at r²SCAN+rVV10's, and it had no search of its own for other sites or paths.", "PBEsol": "Converged in the same way at its own lattice constant (-0.8%), with a cutoff of 420 eV. Its points began at r²SCAN+rVV10's, and it had no search of its own for other sites or paths.", "HSE06+D3(BJ)": "Single points on r²SCAN+rVV10's structures, at 420 eV, with the search for lower electronic states. D3 has its published weights, under which its coefficients can jump along a path, so the barriers are HSE06's without it. Only each route's highest saddle was repeated.", "search": "The learned potential PET-OMat-S v1.0.0, corrected to this case's 21 r²SCAN+rVV10 points, proposed the structures. From 6 unlike places it found 3 sites and traced 2 paths between sites. Exchange with the surface's atoms isn't covered. Every energy here is DFT's, but which sites a saddle joins, and the stability of each point in other directions, rest on that corrected potential.", "left_out": "The energies have no zero-point or thermal part, and no spin–orbit coupling. The cell is neutral, and the surface has no defects but those named."}, "known_errors": ["Against 87 measured barriers on flat faces, mostly of metals, r²SCAN+rVV10's median error is 26% (0.08 eV), more often too high than too low, which misses our mark of 20%. Between cases that share an adatom or a substrate and differ by over 0.1 eV, it has the right order in 169 of 186 pairs, with a mean error of 47% of the mean difference. The measurements have errors too, and those of different laboratories sometimes differ severalfold. Only 9 of them aren't on metals (Ge(001), Si(001), TiO2(110), graphene), and there the median error is 31% (0.09 eV), or 26% in PBEsol.", "Against 26 measured adsorption energies of metal atoms, nearly all on metals, r²SCAN+rVV10's median error is 26% (0.53 eV; always guessing the measured median gives 15%), and it binds too strongly in 21. That misses our mark of 10%.", "A harder search from other starts, begun on another potential, was made for 10 random cases of this sort. It changed 1 of 8 barriers by over 0.03 eV (+0.03 eV), and 1 more had a value in only one of the searches. Rearranged structures are only met by chance, and it met one over 0.1 eV below the usual search's lowest in none of those cases. In one its lowest site was 0.4 eV (15%) higher.", "In 5 random cases on sheets, a wider cell changed barriers by a mean of 0.01 eV (2% of their mean size) and at most 0.02 eV, and adsorption energies by a mean of 0.03 eV (1% of their mean size) and at most 0.08 eV. In 1 case the larger cell gave no barrier."], "meanings": "An adsorption energy is from the clean slab and the free atom, and is negative where the atom binds. A barrier for hopping is the highest saddle on the lowest route that was found from the adatom's lowest site to a copy of it, less that site's energy. A structure counts as rearranged, and not as a site, if an atom of the slab has left its place, or if the adatom lies over 2 Å below where it would touch the slab from above (by covalent radii).", "doubts": ["Some of these results are doubtful; see the notes after them."], "energies_eV": {"barrier for hopping, in the easiest direction": {"r²SCAN+rVV10": 0.27}, "adsorption energy": {"r²SCAN+rVV10": -0.94, "HSE06+D3(BJ)": -0.79}}, "agreement_between_methods": ["The barrier for hopping spans 0.174 eV among these 4 methods, or 63% of their mean size.", "The adsorption energy spans 0.388 eV among these 4 methods, or 44% of their mean size.", "They agree on the sign of each energy that more than one of them gives."], "rates_per_second": {"about": "At 25, 100, 250 and 400 °C, for crossing one copy of that saddle from the site that its barrier counts from, by transition-state theory with no tunnelling or recrossing. Every method takes r²SCAN+rVV10's prefactors, which treat the adatom alone, on a held slab, as a quantum harmonic oscillator. The prefactors haven't been checked against measurements, and an error of 0.1 eV in a barrier changes a rate 49-fold at 25 °C and 5.6-fold at 400 °C.", "hopping, in the easiest direction": {"prefactor": "3.0e12, 3.0e12, 3.0e12, 3.0e12 (from vibrations of 3.2, 3.2 and 4.0 THz at the site, and 3.4 and 4.1 THz across the saddle)", "r²SCAN+rVV10": "8.2e7, 6.8e8, 7.5e9, 2.8e10", "rev-vdW-DF2": "5.3e8, 3.0e9, 2.2e10, 6.5e10", "PBEsol": "6.1e5, 1.3e7, 4.6e8, 3.2e9", "HSE06": "5.3e8, 3.0e9, 2.2e10, 6.5e10", "fastest_over_slowest": "8.7e2, 2.2e2, 47, 20"}}, "routes_in_r²SCAN+rVV10": {"barrier for hopping, in the easiest direction": "Routes of this height span the whole plane. On the corrected potential one of them has 2 moves, of 1.9 and 1.9 Å, and advances by (-1.6, -2.8) Å."}, "sites_and_saddles_in_r²SCAN+rVV10": {"lowest site": {"place": "the site above W", "nearest_neighbours_A": "3 S at 2.55, 1 W at 3.18", "height_over_the_clean_slab's_outermost_atom_A": 1.67, "most_displaced_atom_of_the_slab": "S, by 0.04 Å", "adatom's_Bader_charge_e": 0.76, "adatom's_Hirshfeld_moment_muB": 5.4, "cell's_moment_muB": 5.0, "atoms_around_the_adatom_A": "Mn 0.00 0.00 0.00; S 1.67 0.96 -1.67; S -1.67 0.96 -1.67; S 0.00 -1.93 -1.67; W 0.00 0.00 -3.18; S 0.00 3.79 -1.66; S 3.28 -1.90 -1.66; S -3.29 -1.90 -1.66"}, "saddle of the hop": {"energy_over_the_lowest_site_eV": 0.27, "place": "0.7 Å from a hexagon's centre", "nearest_neighbours_A": "2 S at 2.52, 1 S at 3.19, 1 S at 3.56, 1 W at 3.58", "height_over_the_clean_slab's_outermost_atom_A": 1.85, "most_displaced_atom_of_the_slab": "S, by 0.04 Å", "adatom's_Bader_charge_e": 0.77, "adatom's_Hirshfeld_moment_muB": 5.52, "cell's_moment_muB": 5.0, "adatom's_rough_share_of_the_motion_along_the_path": 0.97, "atoms_around_the_adatom_A": "Mn 0.00 0.00 0.00; S -1.66 -0.21 -1.88; S 1.66 -0.21 -1.88; S 0.00 2.60 -1.84; S 0.00 -3.05 -1.84; W 0.00 -1.17 -3.38; W -1.64 1.69 -3.39; W 1.64 1.69 -3.39"}, "other site 1": {"energy_over_the_lowest_site_eV": 0.185, "place": "a hexagon's centre", "nearest_neighbours_A": "2 S at 2.58, 1 S at 2.59, 3 W at 3.79", "height_over_the_clean_slab's_outermost_atom_A": 1.75, "most_displaced_atom_of_the_slab": "W, by 0.03 Å", "adatom's_Bader_charge_e": 0.8, "adatom's_Hirshfeld_moment_muB": 5.46, "cell's_moment_muB": 5.0, "atoms_around_the_adatom_A": "Mn 0.00 0.00 0.00; S 0.00 1.90 -1.76; S 1.64 -0.95 -1.76; S -1.65 -0.95 -1.75; W 1.64 0.95 -3.28; W -1.65 0.95 -3.28; W 0.00 -1.90 -3.28; S 3.27 1.89 -1.75; S -3.28 1.89 -1.75; S 0.00 -3.78 -1.75"}}, "clean_surface": {"band_edges_on_a_Γ_centred_3x3_mesh_from_the_vacuum_eV": {"r²SCAN+rVV10": [-5.75, -4.52], "HSE06+D3(BJ)": [-5.95, -4.36]}, "the_same_at_the_k_points_of_the_adatom's_runs,_which_can_miss_the_edges": {"r²SCAN+rVV10": [-5.75, -4.23], "HSE06+D3(BJ)": [-5.95, -4.04]}}, "free_atom": {"moment_muB": {"r²SCAN+rVV10": 5.0, "rev-vdW-DF2": 5.0, "PBEsol": 5.0, "HSE06+D3(BJ)": 5.0}}, "notes_on_the_results": {"doubts": ["In r²SCAN+rVV10 the lowest site, saddle of the hop and other site 1 have partly filled or nearly touching levels, so the energy and moment there may depend on the cell and the k-mesh, and no polaron was sought.", "For the lowest site and saddle of the hop, the program warned in HSE06+D3(BJ) of excitonic instability.", "For the lowest site and saddle of the hop, the program warned in HSE06+D3(BJ) that the state's uneven filling of the k-points may be an artefact of exact exchange.", "In HSE06+D3(BJ) the lowest site and saddle of the hop have partly filled or nearly touching levels, so the energy and moment there may depend on the cell and the k-mesh, and no polaron was sought.", "The methods give the adatom unlike spins at its lowest site, with 5.4 μB in r²SCAN+rVV10, 4.7 μB in rev-vdW-DF2, 4.2 μB in PBEsol and 5.5 μB in HSE06+D3(BJ)."]}, "run_times": ["r²SCAN+rVV10 scan of a sheet's lattice constant in the DFT code (3 atoms): 13 s on 8 vCPUs (AMD EPYC).", "r²SCAN+rVV10 relaxation of a clean slab (48 atoms): 110 s on 16 vCPUs (AMD EPYC).", "search for sites and paths on the learned potential PET-OMat-S v1.0.0 (49 atoms): 74 s on 8 vCPUs (AMD EPYC).", "r²SCAN+rVV10 single points that steer the search in the DFT code, 6 runs (49 atoms): 12 to 18 s each on one H100.", "search for sites and paths on the learned potential PET-OMat-S v1.0.0, corrected to the DFT points so far, 4 runs (49 atoms): 68 to 180 s each on 8 vCPUs (AMD EPYC, Intel Xeon).", "r²SCAN+rVV10 points that settle a minimum, and its search for lower states, in the DFT code, 2 runs (49 atoms): 31 to 35 s each on one H100.", "r²SCAN+rVV10 points that settle a saddle, and its search for lower states, in the DFT code (49 atoms): 39 s on one H100.", "r²SCAN+rVV10 single point of a clean slab, with the search for lower states, in the DFT code (48 atoms): 18 s on one H100.", "r²SCAN+rVV10 states of a free atom in the DFT code (1 atoms): 39 s on 8 vCPUs (AMD EPYC).", "r²SCAN+rVV10 single point of a clean slab, for its band edges, in the DFT code (48 atoms): 8 s on one H100.", "r²SCAN+rVV10 single points for the adatom's vibrations in the DFT code, 2 runs (49 atoms): 21 to 22 s each on one H100.", "rev-vdW-DF2 scan of a sheet's lattice constant in the DFT code (3 atoms): 23 s on 8 vCPUs (AMD EPYC).", "rev-vdW-DF2 relaxation of a clean slab, 2 runs (48 atoms): 14 to 92 s each on 16 vCPUs (AMD EPYC, AMD EPYC 9755).", "rev-vdW-DF2 single point of a clean slab, with the search for lower states, in the DFT code (48 atoms): 46 s on 16 vCPUs (AMD EPYC).", "rev-vdW-DF2 states of a free atom in the DFT code (1 atoms): 22 s on 8 vCPUs (AMD EPYC).", "rev-vdW-DF2 points that settle a minimum, and its search for lower states, in the DFT code, 2 runs (49 atoms): 29 to 31 s each on one H100.", "rev-vdW-DF2 points that settle a saddle, and its search for lower states, in the DFT code (49 atoms): 37 s on one H100.", "PBEsol scan of a sheet's lattice constant in the DFT code (3 atoms): 12 s on 8 vCPUs (AMD EPYC).", "PBEsol relaxation of a clean slab, 2 runs (48 atoms): 10 to 62 s each on 16 vCPUs (AMD EPYC, AMD EPYC 9755).", "PBEsol single point of a clean slab, with the search for lower states, in the DFT code (48 atoms): 61 s on 16 vCPUs (Intel Xeon).", "PBEsol states of a free atom in the DFT code (1 atoms): 10 s on 8 vCPUs (AMD EPYC).", "PBEsol points that settle a minimum, and its search for lower states, in the DFT code, 2 runs (49 atoms): 25 to 42 s each on one H100.", "PBEsol points that settle a saddle, and its search for lower states, in the DFT code (49 atoms): 33 s on one H100.", "HSE06+D3(BJ) single point of a clean slab, with the search for lower states, in the DFT code (48 atoms): 33 s on one H100.", "HSE06+D3(BJ) states of a free atom in the DFT code (1 atoms): 39 s on 8 vCPUs (Intel Xeon).", "HSE06+D3(BJ) single point of a clean slab, for its band edges, in the DFT code (48 atoms): 16 s on one H100.", "HSE06+D3(BJ) single points, with the search for lower states, in the DFT code (49 atoms): 57 s on one H100."]}